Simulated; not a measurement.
{"formula": "SrPdCuSb2", "space_group": "I-4m2", "property": "orbital make-up of the electronic states", "method": {"name": "r²SCAN, with Löwdin's projections of the states", "program": "our DFT code", "known_error": "In our tests on 61 crystals, our DFT code and VASP agreed within 0.05 eV on a centre and 1 point on a share nine times in ten, but another choice of orbitals often changes a share by 10 to 60% of itself, and typically moves a centre by 0.1 eV, or by 0.3 for an early metal's d and 0.7 for a metal's p."}, "notes": ["Our DFT code projects the states on free atoms' orbitals, made orthogonal by Löwdin's method, and our own script averages over energy, so counts and shares are approximate.", "A shell's centre is the mean energy of the middle 80% of its filled states, over all its element's atoms, and its marks are the means around their 10% and 90% points. Its count includes its share of the bonds, so a formally empty shell has one too.", "Energies are from the Fermi level, and states are counted down to −12 eV, or −17 for Sb 5s and Sb 5p. A shell may have gaps between its marks, so its centre is a mean and needn't be a level. Weight in a distant band can pull a mark far out, and the centre too.", "Densities of states are of both spins, and are converged to about 5%, except beside narrow peaks and in dips. Those at the Fermi level are averaged over about 0.1 eV, so beside a steep edge they take in its tail.", "The rest of the states lies in shells that aren't named, such as most elements' outer s, or in no orbital, as between the atoms. Most metals' empty p shells aren't projected on, so their neighbours' counts and shares take in part of that weight.", "The empty d shell of Sr is projected on for the shares, and not for the counts.", "The d shell of Sr is wide enough to take in part of the neighbours' states, so its weight at the Fermi level can be too high.", "These states are calculated without spin–orbit coupling, which would split Sb 5p."], "values": {"filled_shells": {"Pd 4d": {"electrons_per_atom": 9.5, "centre_eV": -3.32, "lower_mark_eV": -4.8, "upper_mark_eV": -1.6}, "Cu 3d": {"electrons_per_atom": 9.8, "centre_eV": -3.2, "lower_mark_eV": -4.1, "upper_mark_eV": -2.2}, "Sb 5s": {"electrons_per_atom": 1.7, "centre_eV": -10.0, "lower_mark_eV": -11.3, "upper_mark_eV": -4.5}, "Sb 5p": {"electrons_per_atom": 3.9, "centre_eV": -3.49, "lower_mark_eV": -5.7, "upper_mark_eV": -0.8}}, "states_at_the_fermi_level_per_eV_per_atom": 0.25, "mean_states_per_eV_per_atom_in_ranges_from_the_fermi_level": {"−1.5 to 0 eV": 0.46, "−0.3 to 0 eV": 0.28, "0 to 0.3 eV": 0.24, "0 to 1.5 eV": 0.31}, "shares_at_the_fermi_level_percent": {"Sb 5p": 50, "Pd 4d": 18, "Sr 4d": 15, "Cu 3d": 7, "Sb 5s": 4, "the rest": 7}, "states_at_the_fermi_level_per_eV_per_atom_of_its_element": {"Sr 4d": 0.18, "Pd 4d": 0.22, "Cu 3d": 0.087, "Sb 5s": 0.024, "Sb 5p": 0.32}}, "structure": {"cell": {"a": 4.558, "c": 11.207}, "sites": [["Sr", "2a", 0, 0, 0], ["Pd", "2c", 0, 0.5, 0.25], ["Cu", "2d", 0, 0.5, 0.75], ["Sb", "4e", 0, 0, 0.3707]], "relaxed_in": "r²SCAN", "starting_structure": "a calculated one from the Alexandria database"}, "ground_state": {"method": "r²SCAN", "program": "our DFT code", "energy_above_hull_meV_per_atom": 37, "magnetic_order": "none"}, "notes_on_the_results": {"notes": ["Within 1.5 eV of the Fermi level the density of states, per eV and atom and averaged over about 0.1 eV, is highest (0.68) at the lower end of that range. Within 1.5 eV of the Fermi level it is lowest (0.23) at +0.30 eV."]}, "run_times": {"this_property": ["Our DFT code, r²SCAN single point with density of states, 2 runs (5 atoms, 9×9×9 k-mesh, 16×16×16 k-mesh for the density of states): 2.5 min each on 4 vCPUs (Intel Xeon).", "Of these, the runs added for the analysis of the shells (methods run: r²SCAN) used 9.8 vCPU-minutes.", "Of these, the runs added for the analysis of the Fermi level (methods run: r²SCAN) used 9.8 vCPU-minutes.", "A calculation may also rest on runs that weren't added for it."]}}